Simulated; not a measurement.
{"series": "RuO(CH2CHCHCH2)*, on the clean faces of conductors", "what_changes": "the face", "about": "These values are gathered from the members' own records, and the series may have further members that aren't given here. A pair of members is compared in the methods that have both. The methods disagree on it if two put it in opposite orders, each by more than any stated margin, and it's otherwise too close to tell if one is within that margin. Signs are counted likewise. A percentage is null where the mean size is within the margin. Agreement between methods doesn't show that they're right.", "quantities": [{"quantity": "the energy of Ru(solid) + 4 CH4(g) + H2O(g) → RuO(CH2CHCHCH2)* + 6 H2(g), in eV", "methods_and_checks": ["Plane-wave PAW DFT. rev-vdW-DF2 made the structures and vibrations, from starts that learned potentials proposed, and r²SCAN+rVV10, optB88-vdW and RPBE are single points on those structures. optB88-vdW is close kin to rev-vdW-DF2, so their agreement shows little, and RPBE has no dispersion, so it binds large fragments too weakly. A star marks what is adsorbed. Each fragment is alone in its cell on a clean face, where a film that grows is crowded and rough. Energies are electronic, with no zero-point energy unless they say so. Against 9 binding energies of H, O and small molecules on Ru, Rh and Ir, derived from measurements, the mean absolute error was 0.33 eV (29% of the mean size) in rev-vdW-DF2, 0.49 (43%) in r²SCAN+rVV10, 0.33 (29%) in optB88-vdW and 0.29 (25%) in RPBE. In rev-vdW-DF2, all of them were too strong. RPBE's error is mostly that of NH₃ and two alkanes, which it binds too weakly or not at all. In rev-vdW-DF2, 7 differences between them of over 0.2 eV (0.61 on average) were 25% off, and 100% had the right sign. So rev-vdW-DF2 missed our pass mark (0.2 eV and 25%, with differences under 50% off and 85% right in sign). Trends between faces are barely tested. No measured case had a halogen, a precursor or a large ligand, or was on Mo or a compound. In all 26 whole reactions that were checked against tabulated enthalpies (of metal halides, carbonyls and RuO₄), all four methods put the way from the gaseous precursor to the film too far uphill, by a mean 1.6 to 1.9 eV a molecule (47% to 57% of the mean size). Their spread doesn't show this error, and how it's shared among the steps is unknown."], "members": [{"member": "Ru(0001)", "rev-vdW-DF2": 3.39, "r²SCAN+rVV10": 3.6, "optB88-vdW": 3.34, "RPBE": 5.32}, {"member": "Ru(10-11)", "rev-vdW-DF2": 2.41, "r²SCAN+rVV10": 2.54, "optB88-vdW": 2.41, "RPBE": 4.46}, {"member": "Ru(10-15)", "rev-vdW-DF2": 1.89, "r²SCAN+rVV10": 2.0, "optB88-vdW": 1.86, "RPBE": 3.65}], "agreement": {"margin": 0.05, "all methods but RPBE": {"on_each_member's_sign": {"agree": 3, "disagree": 0}, "on_each_pair's_order": {"agree": 3, "disagree": 0}}, "all methods": {"on_each_member's_sign": {"agree": 3, "disagree": 0}, "on_each_pair's_order": {"agree": 3, "disagree": 0}}, "r²SCAN+rVV10 against rev-vdW-DF2": {"on_each_member's_sign": {"agree": 3, "disagree": 0}, "on_each_pair's_order": {"agree": 3, "disagree": 0}, "mean_difference": 0.15, "mean_absolute_difference_as_percent_of_the_mean_size": 5.9, "mean_absolute_difference_in_changes_between_members_as_percent_of_their_mean_size": 6.7}, "optB88-vdW against rev-vdW-DF2": {"on_each_member's_sign": {"agree": 3, "disagree": 0}, "on_each_pair's_order": {"agree": 3, "disagree": 0}, "mean_difference": -0.0267, "mean_absolute_difference_as_percent_of_the_mean_size": 1.0, "mean_absolute_difference_in_changes_between_members_as_percent_of_their_mean_size": 3.3}, "RPBE against rev-vdW-DF2": {"on_each_member's_sign": {"agree": 3, "disagree": 0}, "on_each_pair's_order": {"agree": 3, "disagree": 0}, "mean_difference": 1.91, "mean_absolute_difference_as_percent_of_the_mean_size": 74.6, "mean_absolute_difference_in_changes_between_members_as_percent_of_their_mean_size": 19.3}}}]}